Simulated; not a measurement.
{"formula": "C9H4Cl3IO", "space_group": "P-1", "property": "spin–orbit splittings at the band edges", "method": {"name": "r²SCAN with spin–orbit coupling", "program": "dft", "known_error": "In our tests on 11 semiconductors with no atom heavier than tellurium, r²SCAN's split-off energies were typically 5% under the measured ones (in Carrier and Wei, arXiv:cond-mat/0403409), while its gaps are usually too narrow, and its spin splittings have had only one test against measurement (Sakano et al., arXiv:1205.3005)."}, "notes": ["The bands, and so the gap, were made self-consistent with spin–orbit coupling, with no atom moved.", "The crystal has an inversion, which with time reversal keeps every level twofold, so no band's spins are split.", "Coordinates of k are in the reciprocal axes of the conventional cell.", "The remaining notes are on the crystal's structure and ground state.", "In a crystal of molecules, the gap in r²SCAN+rVV10 was typically 35 to 45% narrower than by G₀W₀ in our tests."], "structure": {"cell": {"a": 4.153, "b": 10.293, "c": 13.052, "alpha": 107.63, "beta": 94.73, "gamma": 88.5}, "sites": [["C", "2i", 0.0041, 0.4173, 0.2301], ["C", "2i", 0.0432, 0.8131, 0.7627], ["C", "2i", 0.1005, 0.674, 0.72], ["C", "2i", 0.1099, 0.1392, 0.1422], ["C", "2i", 0.163, 0.3707, 0.136], ["C", "2i", 0.1999, 0.5952, 0.1198], ["C", "2i", 0.2082, 0.2299, 0.0917], ["C", "2i", 0.3787, 0.6674, 0.2203], ["C", "2i", 0.4742, 0.2739, 0.695], ["H", "2i", 0.0606, 0.3919, 0.8731], ["H", "2i", 0.0373, 0.4752, 0.7331], ["H", "2i", 0.1486, 0.031, 0.1071], ["H", "2i", 0.2633, 0.6331, 0.0546], ["O", "2i", 0.2774, 0.4519, 0.0829], ["I", "2i", 0.2424, 0.1877, 0.5526], ["Cl", "2i", 0.1603, 0.929, 0.7009], ["Cl", "2i", 0.2954, 0.6107, 0.6037], ["Cl", "2i", 0.3752, 0.1683, 0.969]], "relaxed_in": "r²SCAN+rVV10", "starting_structure": "a measured one from the Crystallography Open Database"}, "values": {"r²SCAN_gap_without_the_coupling_eV": 3.57, "r²SCAN_gap_with_the_coupling_eV": 3.57, "valence_top_at": "zone-boundary point k = (0.5, 0, −0.5)", "conduction_bottom_at": "zone-boundary point k = (0.5, 0, 0)", "valence_spin_splitting_meV": 0, "valence_spin_splitting_coefficient_α_eV_Å": 0, "conduction_spin_splitting_meV": 0, "conduction_spin_splitting_coefficient_α_eV_Å": 0}, "ground_state": {"method": "r²SCAN+rVV10", "program": "dft", "energy_above_hull_meV_per_atom": 406, "magnetic_order": "none"}, "notes_on_the_results": {"notes": ["Without the coupling, neither edge is a threefold level that lies clear of the other bands, so no split-off energy is given.", "The remaining notes are on the crystal's structure and ground state.", "Its volume ends 7% smaller than in the measured structure from which it began. The calculation leaves out thermal and zero-point expansion."]}, "run_times": {"this_property": ["r²SCAN single point, 2 runs (36 atoms): 7 s (20 k-points) and 26 s (90 k-points) on 16 vCPUs (Intel Xeon).", "r²SCAN single point with band energies, 3 runs (36 atoms, 20 k-points): from 12 s (bands at 30 k-points) to 36 s (bands at 99 k-points) on 16 vCPUs (Intel Xeon), summing to 80 s.", "r²SCAN+SOC single point with band energies (36 atoms, 20 k-points, with a search for the band edges over many further k-points): 25 s on 16 vCPUs (Intel Xeon).", "Together these used 37 vCPU-minutes."]}}